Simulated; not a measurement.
{"formula": "Ba2Ni2Ga", "space_group": "R-3m", "property": "Bader charges", "method": {"name": "r²SCAN+rVV10, with Bader's analysis of an all-electron density by linearised augmented plane waves (LAPW), on the structure that was relaxed by PAW", "program": "The DFT code, after a first analysis in the DFT code", "known_error": "LAPW is used since a first analysis by PAW showed a very flat density between the atoms. There a small change of the density can create, remove or multiply the electrons outside the atoms, and the DFT code warns that even a small error or strain can change an atom's charge by over 1 e. We give no figure for LAPW's own error, and these values are for one functional, one volume and one k-mesh, and for its default basis. A larger basis can still change or remove a faint maximum."}, "notes": ["A Bader charge is not an oxidation state: in a salt it's usually smaller, and in an alloy it also counts how the atoms share the space.", "Our own script averages the atoms' charges, and gives any maximum of the density on a bond between two like atoms of a non-metal or metalloid to those atoms.", "Electrons between the atoms, as in an electride, count as an atom's unless the density has a maximum there.", "The remaining notes are on the crystal's structure and ground state.", "r²SCAN+rVV10 can give a metal moments that are too large, or that the real one lacks, and can choose the wrong order."], "caution": "The crystal's structure or ground state is in some doubt; see the notes after the results.", "values": {"mean_charges_e": {"Ba": 0.73, "Ni": -0.59, "Ga": -0.19}, "mean_basin_volumes_Å3": {"Ba": 41.7, "Ni": 17.4, "Ga": 18.9}, "electrons_outside_the_atoms_per_formula_unit": 0.1}, "structure": {"cell": {"a": 4.195, "c": 27.551}, "sites": [["Ba", "6c", 0, 0, 0.4268], ["Ni", "6c", 0, 0, 0.32], ["Ga", "3a", 0, 0, 0]], "relaxed_in": "r²SCAN+rVV10", "starting_structure": "a calculated one from the Alexandria database"}, "ground_state": {"method": "r²SCAN+rVV10", "program": "dft", "energy_above_hull_meV_per_atom": null, "magnetic_order": "ferromagnetic", "kind_of_order_is_decided_in_this_method": false}, "notes_on_the_results": {"notes": ["The density has maxima away from the nuclei, whose 0.10 electrons per formula unit belong to no atom.", "Those maxima are faint: on the way to a nearby nucleus the density falls by at most 0.2%. The charges of a formula unit's atoms add up to the electrons outside the atoms, and so depend on them too.", "No other run in this record confirms LAPW's figures.", "The LAPW run was spin-polarised, and its cell of 5 atoms ended with an absolute magnetisation of 0.99 μB, for the first analysis's 0.98. Its warning lost_moment compares with the moments that it began with.", "The basins leave out 2% of the cell, where the density is under 0.001 electrons per bohr³ or belongs to no atom.", "The remaining notes are on the crystal's structure and ground state.", "The magnetic order is undecided, since a rougher run with opposed spins, which are slight within the atomic spheres, ended near or below parallel spins and wasn't followed up."]}, "run_times": {"this_property": ["r²SCAN+rVV10 single point with Bader charges (5 atoms, 722 k-points, spin-polarised): 31 s on 16 vCPUs (AMD EPYC).", "r²SCAN+rVV10 all-electron LAPW single point with Bader charges (5 atoms, 722 k-points, spin-polarised): 4.0 min on 4 vCPUs (Intel Xeon).", "Together these used 24 vCPU-minutes."]}}